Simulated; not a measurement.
{"series": "the O 1s line of O that is bonded to one Ga and one Hf at an interface, from that of the amorphous HfO₂ there, by the stack", "what_changes": "the stack, and the atom's own place and strain", "about": "These values are gathered from the members' own records, and the series may have further members that aren't given here. A pair of members is compared in the methods that have both. The methods disagree on it if two put it in opposite orders, each by more than any stated margin, and it's otherwise too close to tell if one is within that margin. Signs are counted likewise. A percentage is null where the mean size is within the margin. Agreement between methods doesn't show that they're right.", "quantities": [{"quantity": "its shift, in eV", "methods_and_checks": [{"for": ["O106 in a stack of HfO₂ on Ga-terminated GaAs(001), 1.0 Å into the amorphous HfO₂ from interface 2", "O97 in a stack of HfO₂ on GaAs(110), at interface 1"], "about": "XPS binding energies by ΔSCF in VASP 6.6.1, with plane waves to 420 eV and PAW potentials, in the screened hybrid HSE06, the meta-GGA r²SCAN and the GGA PBEsol, each self-consistent. A binding energy is the total energy with one core electron taken from one atom, less the ground state's, with the atoms held. The valence electrons relax about the hole. The hole is spherical and has no spin, and the other core electrons are frozen, so there are no multiplets, spin–orbit splittings, satellites or widths. The structures were relaxed beforehand in our DFT code's HSE06. The runs have the one k-point (¼, ¼, ¼). The electron leaves the cell, and the hole's periodic images are removed by this study's own solution of Komsa and Pasquarello's model, with the layers' calculated optical permittivities. That leaves a lone hole at its nearest interface, with the thick layer on each side going on for ever, and with any layer of under 8.5 Å between them as it is. No layer has free carriers. Each binding energy is calculated as a difference from the same line in a gas, and put on an absolute scale by the measured O 1s at 539.9 eV in H₂O (as given in Huang, J. Chem. Theory Comput., 20, 7990, 2024). A shift uses no measured value. The valence edge of GaAs is its bulk's, at the layer's middle in the clean stack, in each functional's own bands, and a crystal's includes spin–orbit coupling. Its distance from this cell's last filled level is our DFT code's, with r²SCAN's for PBEsol. A measurement from the Fermi level is higher by that level's height over the edge. Against measurements, this study's HSE06 values (r²SCAN's at metals) were off on average by 0.32 eV (28.4%) in 55 shifts of atoms at interfaces or defects (with the right sign in 50 of the 51 of 0.3 eV or more), 0.33 eV (12.1%) in 16 shifts between layers (with the right sign in 16 of the 16 of 0.3 eV or more) and 0.42 eV (42% of a typical shift of 1 eV) in 38 lines counted from another element's or from a metal's Fermi level. Our marks are 25% with nine right signs in ten for each of the first two groups, and 0.5 eV for the third. By those, the first misses. Without GeO₂'s values, whose miss led us to change Ge's PAW file, the first group was 0.29 eV (26.6%) off, and the first misses. 49 more measured values have no calculated one. A measured peak's assignment to a bonding is itself often inferred, and some were measured on another shell, as Ga's and Ge's 3d. Of the shifts in the first two groups, O's 12 were 0.50 eV (32.1%) off. As a test of the frozen core, HSE06's shifts between gas molecules were set against all-electron ΔSCF in PySCF: O 1s was, on average over 15 shifts, 0.02 eV (1%) off. Each value is one atom's, in one small model, and atoms of one bonding differ by a few tenths of an eV in a glass. The core is frozen but for the hole."}, {"for": ["O164 in a stack of HfO₂ on GaN(0001), 1.0 Å into the amorphous HfO₂ from interface 1"], "about": "XPS binding energies by ΔSCF in VASP 6.6.1, with plane waves to 420 eV and PAW potentials, in the screened hybrid HSE06, the meta-GGA r²SCAN and the GGA PBEsol, each self-consistent. A binding energy is the total energy with one core electron taken from one atom, less the ground state's, with the atoms held. The valence electrons relax about the hole. The hole is spherical and has no spin, and the other core electrons are frozen, so there are no multiplets, spin–orbit splittings, satellites or widths. The structures were relaxed beforehand in our DFT code's HSE06. The runs have the one k-point (¼, ¼, ¼). The electron leaves the cell, and the hole's periodic images are removed by this study's own solution of Komsa and Pasquarello's model, with the layers' calculated optical permittivities. That leaves a lone hole at its nearest interface, with the thick layer on each side going on for ever, and with any layer of under 8.5 Å between them as it is. No layer has free carriers. Each binding energy is calculated as a difference from the same line in a gas, and put on an absolute scale by the measured O 1s at 539.9 eV in H₂O (as given in Huang, J. Chem. Theory Comput., 20, 7990, 2024). A shift uses no measured value. The valence edge of GaN is its bulk's, at the layer's middle in the clean stack, in each functional's own bands, and a crystal's includes spin–orbit coupling. Its distance from this cell's last filled level is our DFT code's, with r²SCAN's for PBEsol. A measurement from the Fermi level is higher by that level's height over the edge. Against measurements, this study's HSE06 values (r²SCAN's at metals) were off on average by 0.32 eV (28.4%) in 55 shifts of atoms at interfaces or defects (with the right sign in 50 of the 51 of 0.3 eV or more), 0.33 eV (12.1%) in 16 shifts between layers (with the right sign in 16 of the 16 of 0.3 eV or more) and 0.42 eV (42% of a typical shift of 1 eV) in 38 lines counted from another element's or from a metal's Fermi level. Our marks are 25% with nine right signs in ten for each of the first two groups, and 0.5 eV for the third. By those, the first misses. Without GeO₂'s values, whose miss led us to change Ge's PAW file, the first group was 0.29 eV (26.6%) off, and the first misses. 49 more measured values have no calculated one. A measured peak's assignment to a bonding is itself often inferred, and some were measured on another shell, as Ga's and Ge's 3d. Of the shifts in the first two groups, O's 12 were 0.50 eV (32.1%) off. As a test of the frozen core, HSE06's shifts between gas molecules were set against all-electron ΔSCF in PySCF: O 1s was, on average over 15 shifts, 0.02 eV (1%) off. Each value is one atom's, in one small model, and atoms of one bonding differ by a few tenths of an eV in a glass. The core is frozen but for the hole."}], "members": [{"member": "O106 in a stack of HfO₂ on Ga-terminated GaAs(001), 1.0 Å into the amorphous HfO₂ from interface 2", "HSE06": -0.82, "r²SCAN": -0.78, "PBEsol": -0.76}, {"member": "O164 in a stack of HfO₂ on GaN(0001), 1.0 Å into the amorphous HfO₂ from interface 1", "HSE06": -0.66, "r²SCAN": -0.61, "PBEsol": -0.62}, {"member": "O97 in a stack of HfO₂ on GaAs(110), at interface 1", "note": "Its faces' As was allowed to bond to the film's metal but not to O, which sets a large dipole. One As atom there is threefold. In HSE06 the film's bands, and probably its defects' levels with them, lie 1.1 eV lower against the channel than on a cation-terminated (001) face, and the barrier for electrons is 1.0 eV in place of 2.1.", "HSE06": -1.46, "r²SCAN": -1.4, "PBEsol": -1.34}], "agreement": {"margin": 0.1, "all methods": {"on_each_member's_sign": {"agree": 3, "disagree": 0}, "on_each_pair's_order": {"agree": 3, "disagree": 0}}, "r²SCAN against HSE06": {"on_each_member's_sign": {"agree": 3, "disagree": 0}, "on_each_pair's_order": {"agree": 3, "disagree": 0}, "mean_difference": 0.05, "mean_absolute_difference_as_percent_of_the_mean_size": 5.1, "mean_absolute_difference_in_changes_between_members_as_percent_of_their_mean_size": 2.5}, "PBEsol against HSE06": {"on_each_member's_sign": {"agree": 3, "disagree": 0}, "on_each_pair's_order": {"agree": 3, "disagree": 0}, "mean_difference": 0.0733, "mean_absolute_difference_as_percent_of_the_mean_size": 7.5, "mean_absolute_difference_in_changes_between_members_as_percent_of_their_mean_size": 10.0}}}]}